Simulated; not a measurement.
{"series": "Core levels after adsorption of PH3 on the bare nonpolar faces of hexagonal semiconductors", "what_changes": "the compound", "about": "These values are gathered from the members' own records, and the series may have further members that aren't given here. A pair of members is compared in the methods that have both. The methods disagree on it if two put it in opposite orders, each by more than any stated margin, and it's otherwise too close to tell if one is within that margin. Signs are counted likewise. A percentage is null where the mean size is within the margin. Agreement between methods doesn't show that they're right.", "quantities": [{"quantity": "P 2p3/2 binding energy from the clean face's vacuum level, in eV", "methods_and_checks": ["Plane-wave PAW DFT in VASP 6.6.1, as the difference of total energies with and without a core hole, corrected on a surface for the hole's periodic images. Each functional takes the same structure, which r²SCAN+rVV10 in our DFT code relaxed, mostly from a learned potential's proposal. Each element's binding energies are tied to one measured line, so the functionals' agreement on their size shows little, and it's their changes between members that test them. The runs have a frozen core, and on our test molecules r²SCAN's 2p shifts of Al, Si, P and S were on average 6 to 7% larger than all-electron PySCF's, by up to 0.6 eV, and some metals' were off by as large a share or more. A small shift whose initial- and final-state parts nearly cancel can be off by a larger one. A member with unlike atoms of an element gives the sort that its note names. Unless the quantity names an element, that atom can be of another element from one member to the next, as the one that binds comes first. Outside metals each face has its own zero, its vacuum level, so a change of binding energy between faces includes that of their potentials, and spectra wouldn't show it as it stands. Members can differ in their site and coverage, and their own records have the known errors."], "members": [{"member": "bare AlN(10-10)", "note": "2p3/2 of P in PH3, bonded to 3 H, and to Al of the surface; its sort is unchecked against measurements", "r²SCAN": 136.73, "HSE06": 136.78, "PBEsol": 136.61}, {"member": "bare GaN(10-10)", "note": "2p3/2 of P in PH3, bonded to 3 H, and to Ga of the surface; its sort is unchecked against measurements", "r²SCAN": 136.84, "HSE06": 136.88, "PBEsol": 136.73}], "agreement": {"margin": 0.1, "all methods": {"on_each_member's_sign": {"agree": 2, "disagree": 0}, "on_each_pair's_order": {"agree": 0, "disagree": 0, "too_close_to_tell": 1}}, "HSE06 against r²SCAN": {"on_each_member's_sign": {"agree": 2, "disagree": 0}, "on_each_pair's_order": {"agree": 0, "disagree": 0, "too_close_to_tell": 1}, "mean_difference": 0.045, "mean_absolute_difference_as_percent_of_the_mean_size": 0.0, "mean_absolute_difference_in_changes_between_members_as_percent_of_their_mean_size": 9.1}, "PBEsol against r²SCAN": {"on_each_member's_sign": {"agree": 2, "disagree": 0}, "on_each_pair's_order": {"agree": 1, "disagree": 0}, "mean_difference": -0.115, "mean_absolute_difference_as_percent_of_the_mean_size": 0.1, "mean_absolute_difference_in_changes_between_members_as_percent_of_their_mean_size": 9.1}}}, {"quantity": "shift from free PH3's P bonded to 3 H, in eV", "methods_and_checks": ["Plane-wave PAW DFT in VASP 6.6.1, as the difference of total energies with and without a core hole, corrected on a surface for the hole's periodic images. Each functional takes the same structure, which r²SCAN+rVV10 in our DFT code relaxed, mostly from a learned potential's proposal. Each element's binding energies are tied to one measured line, so the functionals' agreement on their size shows little, and it's their changes between members that test them. The runs have a frozen core, and on our test molecules r²SCAN's 2p shifts of Al, Si, P and S were on average 6 to 7% larger than all-electron PySCF's, by up to 0.6 eV, and some metals' were off by as large a share or more. A small shift whose initial- and final-state parts nearly cancel can be off by a larger one. A member with unlike atoms of an element gives the sort that its note names. Unless the quantity names an element, that atom can be of another element from one member to the next, as the one that binds comes first. Outside metals each face has its own zero, its vacuum level, so a change of binding energy between faces includes that of their potentials, and spectra wouldn't show it as it stands. Members can differ in their site and coverage, and their own records have the known errors."], "members": [{"member": "bare AlN(10-10)", "note": "2p3/2 of P in PH3, bonded to 3 H, and to Al of the surface; counted from free PH3's P bonded to 3 H; its sort is unchecked against measurements", "r²SCAN": -0.31, "HSE06": -0.26, "PBEsol": -0.43}, {"member": "bare GaN(10-10)", "note": "2p3/2 of P in PH3, bonded to 3 H, and to Ga of the surface; counted from free PH3's P bonded to 3 H; its sort is unchecked against measurements", "r²SCAN": -0.2, "HSE06": -0.16, "PBEsol": -0.31}], "agreement": {"margin": 0.1, "all methods": {"on_each_member's_sign": {"agree": 2, "disagree": 0}, "on_each_pair's_order": {"agree": 0, "disagree": 0, "too_close_to_tell": 1}}, "HSE06 against r²SCAN": {"on_each_member's_sign": {"agree": 2, "disagree": 0}, "on_each_pair's_order": {"agree": 0, "disagree": 0, "too_close_to_tell": 1}, "mean_difference": 0.045, "mean_absolute_difference_as_percent_of_the_mean_size": 17.6, "mean_absolute_difference_in_changes_between_members_as_percent_of_their_mean_size": 9.1}, "PBEsol against r²SCAN": {"on_each_member's_sign": {"agree": 2, "disagree": 0}, "on_each_pair's_order": {"agree": 1, "disagree": 0}, "mean_difference": -0.115, "mean_absolute_difference_as_percent_of_the_mean_size": 45.1, "mean_absolute_difference_in_changes_between_members_as_percent_of_their_mean_size": 9.1}}}, {"quantity": "shift from the substrate's own line, of a surface atom that the species has changed, in eV", "methods_and_checks": ["Plane-wave PAW DFT in VASP 6.6.1, as the difference of total energies with and without a core hole, corrected on a surface for the hole's periodic images. Each functional takes the same structure, which r²SCAN+rVV10 in our DFT code relaxed, mostly from a learned potential's proposal. Each element's binding energies are tied to one measured line, so the functionals' agreement on their size shows little, and it's their changes between members that test them. The runs have a frozen core, and on our test molecules r²SCAN's 2p shifts of Al, Si, P and S were on average 6 to 7% larger than all-electron PySCF's, by up to 0.6 eV, and some metals' were off by as large a share or more. A small shift whose initial- and final-state parts nearly cancel can be off by a larger one. A member with unlike atoms of an element gives the sort that its note names. Unless the quantity names an element, that atom can be of another element from one member to the next, as the one that binds comes first. Outside metals each face has its own zero, its vacuum level, so a change of binding energy between faces includes that of their potentials, and spectra wouldn't show it as it stands. Members can differ in their site and coverage, and their own records have the known errors."], "members": [{"member": "bare AlN(10-10)", "note": "2p3/2 of surface Al bonded to 3 N, and to P of the species; its sort is unchecked against measurements", "r²SCAN": 0.39, "HSE06": 0.45, "PBEsol": 0.39}, {"member": "bare GaN(10-10)", "note": "2p3/2 of surface Ga bonded to 3 N, and to P of the species; its sort is unchecked against measurements", "r²SCAN": 0.39, "HSE06": 0.44, "PBEsol": 0.39}], "agreement": {"margin": 0.1, "all methods": {"on_each_member's_sign": {"agree": 2, "disagree": 0}, "on_each_pair's_order": {"agree": 0, "disagree": 0, "too_close_to_tell": 1}}, "HSE06 against r²SCAN": {"on_each_member's_sign": {"agree": 2, "disagree": 0}, "on_each_pair's_order": {"agree": 0, "disagree": 0, "too_close_to_tell": 1}, "mean_difference": 0.055, "mean_absolute_difference_as_percent_of_the_mean_size": 14.1, "mean_absolute_difference_in_changes_between_members_as_percent_of_their_mean_size": null}, "PBEsol against r²SCAN": {"on_each_member's_sign": {"agree": 2, "disagree": 0}, "on_each_pair's_order": {"agree": 0, "disagree": 0, "too_close_to_tell": 1}, "mean_difference": 0.0, "mean_absolute_difference_as_percent_of_the_mean_size": 0.0, "mean_absolute_difference_in_changes_between_members_as_percent_of_their_mean_size": null}}}]}